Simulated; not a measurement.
{"formula": "La6RuPd2", "space_group": "P2_1/c", "property": "Mössbauer parameters", "of": {"nucleus": "99Ru"}, "method": {"name": "r²SCAN", "program": "dft", "known_error": "In our tests its isomer shifts missed 11 measured ones by 0.06 mm/s on average, of a range of 1.9."}, "notes": ["The parameters are for atoms at rest. Velocities are for the γ ray of 89.4 keV. The coupling is eQVzz, for the excited level's tabulated quadrupole moment Q of +231 mb (Stone, IAEA, INDC(NDS)-0833, 2021).", "The isomer shift is against Ru metal, from the density at the nucleus by a straight line that is fitted to the measured shifts of 11 sites. Four of those are complex ions, which we calculated in salts of our own choice. We haven't compared this nucleus's calculated couplings with measured ones.", "Where the asymmetry is near 1, the signs and Vzz's axis say little."], "structure": {"cell": {"a": 6.944, "b": 7.6, "c": 12.341, "beta": 120.21}, "sites": [["La", "4e", 0.0918, 0.0485, 0.2472], ["La", "4e", 0.2462, 0.6836, 0.0747], ["La", "4e", 0.3886, 0.1826, 0.0667], ["Ru", "2a", 0, 0, 0], ["Pd", "4e", 0.3278, 0.1108, 0.7737]], "relaxed_in": "r²SCAN", "starting_structure": "a calculated one from the Alexandria database"}, "values": {"sites": {"Ru": {"isomer_shift_mm_per_s": 0.46, "quadrupole_coupling_mm_per_s": 0.14, "Vzz_1e21_V_per_m2": 1.79, "asymmetry": 0.98}}}, "ground_state": {"method": "r²SCAN", "program": "dft", "energy_above_hull_meV_per_atom": 36, "magnetic_order": "none", "kind_of_order_is_decided_in_this_method": false}, "notes_on_the_results": {"notes": ["At Ru the asymmetry is so near 1 that the quadrupole coupling and Vzz have no sign.", "By Löwdin's projections, Ru's d orbitals hold 7.53 electrons, and dxy + dx²−y² − (dxz + dyz)/2 − dz² is +0.03, with z along the axis of Vzz. These counts move charge from anions to cations, so they compare only between sites with like neighbours, and to about 0.03 electron. A positive imbalance makes Vzz more positive, but uneven p orbitals, which aren't counted, often outweigh it."]}, "run_times": {"this_property": ["r²SCAN single point with electric field gradients, 2 runs (18 atoms): 34 s (168 k-points) and 42 s (336 k-points) on 16 vCPUs (Intel Xeon).", "r²SCAN single point (18 atoms, 168 k-points): 67 s on 16 vCPUs (Intel Xeon).", "Together these used 38 vCPU-minutes."]}}